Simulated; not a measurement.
{"formula": "Cs2AgPmI6", "space_group": "P-3m1", "property": "band gap", "method": {"name": "HSE06, without phonons or spin–orbit coupling, but for the values that name the coupling", "program": "our DFT code", "known_error": "In our tests on 80 compounds of Cu or Ag, HSE06 missed the measured gap by 0.35 eV on average, and was usually too narrow."}, "notes": ["HSE06's band edges were sought on its k-mesh, at points where the ground state's bands lie at or near their edges, and where its own levels pointed to a narrower gap. So a place that symmetry doesn't fix is usually taken from those bands, and is only rough.", "Real 4f levels can lie within the gap, and absorb light below it.", "Coordinates of k are in the reciprocal axes of the conventional cell.", "The remaining notes are on the crystal's structure and ground state.", "Pm is calculated as trivalent, with its 4f electrons held in the core, so their moment and levels are left out. Its PAW file is pslibrary's, regenerated with an added f projector that was set by agreement with VASP.", "The ground state's values with spin–orbit coupling are our DFT code's without it, plus the changes that VASP finds in r²SCAN, since our DFT code can't add it with our PAW files that hold 4f electrons in the core."], "caution": "The crystal's structure or ground state is in some doubt; see the notes after the results.", "structure": {"cell": {"a": 8.385, "c": 7.008}, "sites": [["Cs", "2d", "1/3", "2/3", 0.253], ["Ag", "1a", 0, 0, 0], ["Pm", "1b", 0, 0, 0.5], ["I", "6i", 0.1729, 0.8271, 0.7541]], "relaxed_in": "r²SCAN+rVV10", "starting_structure": "a calculated one from the Alexandria database"}, "values": {"band_gap_eV": 3.29, "gap_type": "indirect", "valence_top_at": "near k = (0.33, 0, 0.39)", "conduction_bottom_at": "near k = (0, 0, 0.25)", "least_direct_gap_eV": 3.35, "least_direct_gap_at": "near k = (0.02, 0, 0.3)", "band_gap_with_spin_orbit_eV": 3.16, "least_direct_gap_with_spin_orbit_eV": 3.22}, "ground_state": {"method": "r²SCAN+rVV10", "program": "our DFT code", "energy_above_hull_meV_per_atom": 0, "band_gap_eV": 2.69, "band_gap_with_spin_orbit_eV": 2.56, "magnetic_order_without_4f_moments": "none"}, "notes_on_the_results": {"notes": ["The gap with spin–orbit coupling is HSE06's, less the 0.13 eV that the coupling takes from the gap in VASP's r²SCAN on this structure. That is only an estimate, and may be too wide, since VASP's band edges weren't searched for. The least direct gap with it is estimated in the same way. The coupling can't be added in our DFT code, since our PAW files with 4f electrons in the core are only scalar-relativistic.", "The remaining notes are on the crystal's structure and ground state.", "The ground state's band edges weren't searched for again with spin–orbit coupling, so its gap with that may be too wide."]}, "run_times": {"this_property": ["Our DFT code, HSE06 single point with band energies (10 atoms, 36 k-points, bands at 5 k-points): 1.9 min on 16 vCPUs (AMD EPYC)."]}}